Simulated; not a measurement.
{"formula": "Mg6CoVO8", "space_group": "P4/mmm", "property": "effective masses", "method": {"name": "r²SCAN+U without spin–orbit coupling or phonons, as the bare bands' conductivity masses, averaged over each edge's carriers at 300 K", "program": "The DFT code and BoltzTraP2 26.3.1"}, "notes": ["A carrier's mass is the harmonic mean over directions.", "The distance to the next band is the least at one k-point, among the states within 0.1 eV of the edge.", "The masses are averaged over magnetic domains.", "The moments are held in their order, which a real crystal may have lost at 300 K. Another order, even of nearly the same energy, can halve or double a heavy mass.", "Values are capped at 50 mₑ. A heavier mass is only rough, and the interpolation's noise can make it far too light.", "The calculated cell is nearly 16 copies of a smaller one. That folds the bands, so the next band can be the same one, brought from another wavevector.", "These masses can depend strongly on the U, and with the same U two codes differed by a quarter in one of our tests. Real carriers in such a crystal may hop as small polarons, which are left out.", "The remaining notes are on the crystal's structure and ground state.", "In our tests on oxides, the gap in r²SCAN with a U missed measured ones by 0.5 eV on average, and was about as often too wide as too narrow.", "r²SCAN+U can choose the wrong magnetic order, or give one to a crystal that really has none."], "caution": "Some of these results are doubtful; see the notes after them.", "structure": {"cell": {"a": 4.235, "c": 8.453}, "sites": [["Mg", "1a", 0, 0, 0], ["Mg", "1b", 0, 0, 0.5], ["Mg", "4i", 0, 0.5, 0.2484], ["Co", "1c", 0.5, 0.5, 0], ["V", "1d", 0.5, 0.5, 0.5], ["O", "2e", 0, 0.5, 0.5], ["O", "2f", 0, 0.5, 0], ["O", "2g", 0, 0, 0.25], ["O", "2h", 0.5, 0.5, 0.2478]], "relaxed_in": "r²SCAN+U (U = 2.3 eV on Co and 1 eV on V)", "starting_structure": "a calculated one from the Materials Project"}, "values": {"electron_mass_mₑ": 13, "electron_masses_by_direction_mₑ": {"in the ab plane": "over 50", "along c": 5.3}, "electron_density_of_states_mass_mₑ": 12, "effective_density_of_conduction_states_at_300_K_per_cm3": 1e+21, "distance_to_the_next_conduction_band_of_its_spin_eV": 0.79, "hole_mass_mₑ": 4.0, "hole_masses_by_direction_mₑ": {"in the ab plane": 2.7, "along c": "over 50"}, "hole_density_of_states_mass_mₑ": 5.5, "effective_density_of_valence_states_at_300_K_per_cm3": 3.3e+20, "distance_to_the_next_valence_band_of_its_spin_eV": 0.07}, "ground_state": {"method": "r²SCAN+U", "program": "dft", "energy_above_hull_meV_per_atom": 71, "magnetic_order": "antiferromagnetic"}, "notes_on_the_results": {"notes": ["Electrons: 51 mₑ in the ab plane and 5.31 along c, with a harmonic mean of 13.2. Their density-of-states mass, with all bands and valleys, is 11.8 mₑ. At the edge's own wavevector, the next band of its spin lies 1.50 eV higher. Among the states within 0.1 eV of the edge, that vertical distance falls to about 0.79 eV.", "Holes: 2.68 mₑ in the ab plane and 760 along c, with a harmonic mean of 4.01. Their density-of-states mass, with all bands and valleys, is 5.54 mₑ. At the edge's own wavevector, the next band of its spin lies 0.18 eV lower. Among the states within 0.1 eV of the edge, that vertical distance falls to about 0.07 eV.", "The gap of these bands, 1.15 eV, is well under HSE06's, 2.27, but HSE06 can overstate the gaps of such compounds, so either may be the nearer.", "The remaining notes are on the crystal's structure and ground state.", "The lowest calculated mixture of competing phases rests on the fitted energy of Co, with which that metal's compounds are usually off by 0.1 eV for each of its atoms, and seldom by over 0.3. Alloys and other metal-rich compounds of Co are left out in r²SCAN+U, and one of them might lower the mixture."], "on_the_method": {"known_error": "We have no test on magnets or on bands as narrow as its electrons' and holes', whose masses depend strongly on the functional and the U, and whose real carriers often hop as small polarons."}}, "run_times": {"this_property": ["r²SCAN+U single point with band energies, 5 runs (32 atoms, 140 k-points, spin-polarised): from 20 s (bands at 1 k-point) to 1.7 min (bands at 320 k-points) on 16 vCPUs (AMD EPYC), summing to 5.6 min.", "BoltzTraP2, band interpolation and Boltzmann transport (32 atoms, 8 bands, 323 irreducible k-points): 5 s on 4 vCPUs (AMD EPYC).", "Together these used 90 vCPU-minutes."]}}